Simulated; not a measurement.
{"formula": "VO", "space_group": "Pmmn", "property": "dielectric response", "method": {"name": "r²SCAN+U (U = 1 eV on V) finite displacements for the vibrations and the Born charges, by forces and Berry phases, and HSE06 perturbation theory for the electronic permittivity, at 0 K, in its magnetic order", "program": "dft", "known_error": "In our tests of this method on magnetic insulators in which HSE06 gave a value, most of them with a U, the electronic permittivity was typically 5% from the measured one (12 crystals, whose mean errors reached 10%), and the static one typically 7% (15, many measured at room temperature, whose mean errors reached 21%)."}, "notes": ["Perturbation theory here doesn't take r²SCAN with spin, so the electronic permittivity is HSE06's, on the same structure.", "The indices and the reflectance, at normal incidence, hold well below the gap and above the vibrations, and the polarisability is by Clausius and Mossotti's relation. A single permittivity is a mean over directions, and the single index and the reflectance follow from the mean electronic permittivity. The principal indices are listed lowest first, and the birefringence is their spread.", "Tensors have x along a and y in the plane of a and b, and a Born tensor is that of the atom at its site's listed position, with a row for each direction of the field.", "The listed frequencies are harmonic, at Γ and transverse, with each degenerate set given once. Stability away from Γ wasn't calculated.", "The remaining notes are on the crystal's structure and ground state.", "In our tests on oxides, the gap in r²SCAN with a U missed measured ones by 0.5 eV on average, and was about as often too wide as too narrow.", "r²SCAN+U can choose the wrong magnetic order, or give one to a crystal that really has none."], "caution": "The crystal's structure or ground state is in some doubt; see the notes after the results.", "values": {"static_permittivity": 10.3, "electronic_permittivity": 5.51, "ionic_permittivity": 4.76, "refractive_index": 2.35, "principal_refractive_indices": [2.283, 2.364, 2.395], "birefringence": 0.112, "reflectance_below_the_gap": 0.162, "electronic_polarisability_Å3_per_formula_unit": 2.87, "static_permittivity_tensor": [[9.85, 0, 0], [0, 9.85, 0], [0, 0, 11.1]], "electronic_permittivity_tensor": [[5.21, 0, 0], [0, 5.59, 0], [0, 0, 5.74]], "born_charges_e": [{"site": "V", "mean": 2.13, "tensor": [[2.22, 0, 0], [0, 2.06, 0], [0, 0, 2.12]]}, {"site": "O", "mean": -2.13, "tensor": [[-2.22, 0, 0], [0, -2.06, 0], [0, 0, -2.12]]}], "infrared_active_frequencies_cm-1": [411, 449, 462], "permittivity_that_each_adds": [1.8, 1.42, 1.55], "other_optical_frequencies_cm-1": [197, 211, 272, 412, 453, 472], "highest_polar_longitudinal_frequency_cm-1": 636}, "structure": {"origin_choice": 2, "cell": {"a": 3.149, "b": 4.299, "c": 2.958}, "sites": [["V", "2a", 0.25, 0.25, 0.2146], ["O", "2b", 0.25, 0.75, 0.2818]], "relaxed_in": "r²SCAN+U (U = 1 eV on V)", "starting_structure": "a calculated one from the Materials Project"}, "ground_state": {"method": "r²SCAN+U", "program": "dft", "energy_above_hull_meV_per_atom": 0, "magnetic_order": "antiferromagnetic"}, "notes_on_the_results": {"notes": ["Of the 4.76 that the ions add to the mean permittivity, 1.80 comes from the vibration at 411 cm⁻¹ (kinetic energy 76% O and 24% V), 1.55 from that at 462 cm⁻¹ (76% O and 24% V) and 1.42 from that at 449 cm⁻¹ (76% O and 24% V). The polar vibrations' mean frequency, weighted by what each adds and taken over inverse squares, is 437 cm⁻¹.", "The lowest optical vibration's kinetic energy is 82% V and 18% O, and the highest one's 82% O and 18% V.", "The structure's symmetry forbids piezoelectricity.", "For comparison, the crystal was relaxed again and calculated wholly in PBEsol, with a U of 2.4 eV on V. Its volume there is 1.6% smaller. Its gap on the k-mesh is then 1.93 eV. That gives a mean electronic permittivity of 6.66 and a static one of 11.9, with the lowest vibration at 191 cm⁻¹. That relaxation, and any run in PBEsol with phonons or Berry phases, count in this record's times, but not in its values.", "The remaining notes are on the crystal's structure and ground state.", "The crystal's relaxation began in space group P4/nmm with 4 atoms in the primitive cell, and didn't keep that symmetry.", "The lowest calculated mixture of competing phases rests on the fitted energy of V, with which that metal's compounds are usually off by 0.1 eV for each of its atoms, and seldom by over 0.3. Alloys and other metal-rich compounds of V are left out in r²SCAN+U, and one of them might lower the mixture."]}, "run_times": {"this_property": ["r²SCAN+U finite-difference Γ-point phonons with their ground state (8 atoms, 200 k-points, spin-polarised): 1.8 min on 16 vCPUs (AMD EPYC).", "r²SCAN+U single point with Berry-phase polarisation, 5 runs (8 atoms, 315 k-points, spin-polarised): 33 to 45 s each on 4 vCPUs (AMD EPYC), summing to 3.4 min.", "r²SCAN+U single point with Berry-phase polarisation, 2 runs (8 atoms, 315 k-points, spin-polarised): 30 to 33 s each on 16 vCPUs (AMD EPYC).", "HSE06 single point (8 atoms, 48 k-points, spin-polarised): 13 s on 16 vCPUs (AMD EPYC).", "HSE06 DFPT permittivity and Born charges with their ground state (8 atoms, 48 k-points, 192-point k-mesh for the field's response in a reduced basis, 576-point k-mesh for the sum of the electric susceptibility, 24-point k-mesh for the exact exchange in that response, spin-polarised): 21 min on 16 vCPUs (AMD EPYC).", "PBEsol+U single point, 2 runs (8 atoms, spin-polarised): 9 s (120 k-points) and 13 s (490 k-points) on 4 vCPUs (AMD EPYC).", "PBEsol+U relaxation (8 atoms, 120 k-points, spin-polarised, 8 steps): 16 s on 4 vCPUs (AMD EPYC).", "PBEsol+U single point with band energies, 3 runs (8 atoms, 490 k-points, spin-polarised): from 10 s (bands at 7 k-points) to 14 s (bands at 16 k-points) on 4 vCPUs (AMD EPYC), summing to 36 s.", "PBEsol+U DFPT Γ-point phonons, permittivity and Born charges with their ground state (8 atoms, 200 k-points, 800-point k-mesh for the field's response in a reduced basis, 1,120-point k-mesh for the sum of the electric susceptibility, spin-polarised): 2.5 min on 16 vCPUs (AMD EPYC).", "Together these used 7.3 vCPU-hours."]}}